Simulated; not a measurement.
{"formula": "CaYGa4", "space_group": "P6/mmm", "property": "Bader charges", "method": {"name": "r²SCAN, with Bader's analysis of the density", "program": "our DFT code", "known_error": "In our tests on over 100 crystals, our DFT code's and VASP's mean charges of an element differed by 0.01 e in the median, and by about 0.3 e at most, in perchlorates, where our DFT code's match a calculation with all the electrons."}, "notes": ["A Bader charge is not an oxidation state: in a salt it's usually smaller, and in an alloy it also counts how the atoms share the space.", "Our own script averages the atoms' charges, and gives any maximum of the density on a bond between two like atoms of a non-metal or metalloid to those atoms.", "Electrons between the atoms, as in an electride, count as an atom's unless the density has a maximum there."], "values": {"mean_charges_e": {"Ca": 1.41, "Y": 1.66, "Ga": -0.77}, "mean_basin_volumes_Å3": {"Ca": 15.3, "Y": 16.8, "Ga": 24.8}}, "structure": {"cell": {"a": 4.198, "c": 8.594}, "sites": [["Ca", "1a", 0, 0, 0], ["Y", "1b", 0, 0, 0.5], ["Ga", "4h", "1/3", "2/3", 0.2632]], "relaxed_in": "r²SCAN", "starting_structure": "a calculated one from the Open Quantum Materials Database"}, "ground_state": {"method": "r²SCAN", "program": "our DFT code", "energy_above_hull_meV_per_atom": 8, "magnetic_order": "none"}, "notes_on_the_results": {"notes": ["The remaining notes are on the crystal's structure and ground state.", "The crystal's relaxation began in space group P-6m2 with 6 atoms in the primitive cell, and ended within 0.03 Å of the higher symmetry of space group P6/mmm."]}, "run_times": {"this_property": ["Our DFT code, r²SCAN single point with Bader charges (6 atoms, 864 k-points): 14 s on 4 vCPUs (Intel Xeon)."]}}